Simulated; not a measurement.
{"formula": "NaBiCdO4", "space_group": "Imma", "property": "spin–orbit splittings at the band edges", "method": {"name": "r²SCAN with spin–orbit coupling", "program": "dft", "known_error": "In our tests on 11 semiconductors with no atom heavier than tellurium, r²SCAN's split-off energies were typically 5% under the measured ones (in Carrier and Wei, arXiv:cond-mat/0403409), while its gaps are usually too narrow, and its spin splittings have had only one test against measurement (Sakano et al., arXiv:1205.3005)."}, "notes": ["The bands, and so the gap, were made self-consistent with spin–orbit coupling, with no atom moved.", "The crystal has an inversion, which with time reversal keeps every level twofold, so no band's spins are split.", "Coordinates of k are in the reciprocal axes of the conventional cell.", "The remaining notes are on the crystal's structure and ground state.", "The gap of an oxide of Zn, Cd, In or tetravalent Sn in r²SCAN is often half the real one."], "values": {"r²SCAN_gap_without_the_coupling_eV": 0.89, "r²SCAN_gap_with_the_coupling_eV": 0.91, "valence_top_at": "zone-boundary point k = (0.5, 0, 0.5)", "conduction_bottom_at": "Γ", "valence_spin_splitting_meV": 0, "valence_spin_splitting_coefficient_α_eV_Å": 0, "conduction_spin_splitting_meV": 0, "conduction_spin_splitting_coefficient_α_eV_Å": 0}, "structure": {"cell": {"a": 6.602, "b": 6.674, "c": 9.599}, "sites": [["Na", "4e", 0, 0.25, 0.6106], ["Bi", "4c", 0.25, 0.25, 0.25], ["Cd", "4a", 0, 0, 0], ["O", "8h", 0, 0.036, 0.248], ["O", "8i", 0.2324, 0.25, 0.0366]], "relaxed_in": "r²SCAN", "starting_structure": "a calculated one from the Alexandria database"}, "ground_state": {"method": "r²SCAN", "program": "dft", "energy_above_hull_meV_per_atom": 16, "magnetic_order": "none"}, "notes_on_the_results": {"notes": ["Without the coupling, neither edge is a threefold level that lies clear of the other bands, so no split-off energy is given."]}, "run_times": {"this_property": ["r²SCAN+SOC single point with band energies (14 atoms, 72 k-points, with a search for the band edges over many further k-points): 14 s on 16 vCPUs (AMD EPYC)."]}}